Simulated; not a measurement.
{"series": "Loss of an alkene from OiPr in Zn(OiPr)Z, in the gas", "what_changes": "the ligand Z, which stays", "about": "These values are gathered from the members' own records, and the series may have further members that aren't given here. A pair of members is compared in the methods that have both. The methods disagree on it if two put it in opposite orders, each by more than any stated margin, and it's otherwise too close to tell if one is within that margin. Signs are counted likewise. A percentage is null where the mean size is within the margin. Agreement between methods doesn't show that they're right.", "quantities": [{"quantity": "the reaction's enthalpy at 298 K, in kJ/mol", "methods_and_checks": ["Single points, in Gaussian bases, on PBE0-D3(BJ) structures, with shared vibrational and spin–orbit terms. CCSD(T) is in a triple-zeta basis, with MP2's correction to quadruple zeta. A member may never have been made. The check that follows covers only the members that are marked as within it. On 16 measured enthalpies of reductive elimination (of H2, CH4, SiH4 or a halogen, mostly from groups 13 and 14), ωB97M-V is off by a mean of 11 kJ/mol (3.7%), and passes the marks that were set beforehand."], "members": [{"member": "ZnH(OiPr) (Z = H)", "ωB97M-V": 54.0, "PBE0-D3(BJ)": 63.7, "r²SCAN-D4": 60.7, "ωB97M(2)": 57.7, "CCSD(T)": 57.7}, {"member": "ZnMe(OiPr) (Z = Me)", "ωB97M-V": 54.4, "PBE0-D3(BJ)": 64.0, "r²SCAN-D4": 60.9, "ωB97M(2)": 57.9, "CCSD(T)": 56.0}, {"member": "ZnCl(OiPr) (Z = Cl)", "ωB97M-V": 56.5, "PBE0-D3(BJ)": 66.6, "r²SCAN-D4": 64.0, "ωB97M(2)": 60.6, "CCSD(T)": 60.5}, {"member": "Zn(OiPr)2 (Z = OiPr, isopropoxo)", "ωB97M-V": 57.0, "PBE0-D3(BJ)": 66.4, "r²SCAN-D4": 63.8, "ωB97M(2)": 60.0, "CCSD(T)": 59.0}], "agreement": {"margin": 4.0, "all methods": {"on_each_member's_sign": {"agree": 4, "disagree": 0}, "on_each_pair's_order": {"agree": 0, "disagree": 0, "too_close_to_tell": 6}}, "PBE0-D3(BJ) against ωB97M-V": {"on_each_member's_sign": {"agree": 4, "disagree": 0}, "on_each_pair's_order": {"agree": 0, "disagree": 0, "too_close_to_tell": 6}, "mean_difference": 9.7, "mean_absolute_difference_as_percent_of_the_mean_size": 17.5, "mean_absolute_difference_in_changes_between_members_as_percent_of_their_mean_size": null}, "r²SCAN-D4 against ωB97M-V": {"on_each_member's_sign": {"agree": 4, "disagree": 0}, "on_each_pair's_order": {"agree": 0, "disagree": 0, "too_close_to_tell": 6}, "mean_difference": 6.88, "mean_absolute_difference_as_percent_of_the_mean_size": 12.4, "mean_absolute_difference_in_changes_between_members_as_percent_of_their_mean_size": null}, "ωB97M(2) against ωB97M-V": {"on_each_member's_sign": {"agree": 4, "disagree": 0}, "on_each_pair's_order": {"agree": 0, "disagree": 0, "too_close_to_tell": 6}, "mean_difference": 3.58, "mean_absolute_difference_as_percent_of_the_mean_size": 6.4, "mean_absolute_difference_in_changes_between_members_as_percent_of_their_mean_size": null}, "CCSD(T) against ωB97M-V": {"on_each_member's_sign": {"agree": 4, "disagree": 0}, "on_each_pair's_order": {"agree": 0, "disagree": 0, "too_close_to_tell": 6}, "mean_difference": 2.83, "mean_absolute_difference_as_percent_of_the_mean_size": 5.1, "mean_absolute_difference_in_changes_between_members_as_percent_of_their_mean_size": null}}}, {"quantity": "the saddle point's enthalpy over the separate reactants at 298 K, in kJ/mol", "methods_and_checks": ["Single points, in Gaussian bases, on PBE0-D3(BJ) structures, with shared vibrational and spin–orbit terms. CCSD(T) is in a triple-zeta basis, with MP2's correction to quadruple zeta. A member may never have been made. The check that follows covers only the members that are marked as within it. A check on 9 measured activation energies (of β-hydride elimination from alkyls of B, Al and Ga, and of the decay of SiH4, Si2H6 and GeH4) missed its marks, as only 5 gave a saddle in PBE0. With ωB97M-V added for such saddles, 9 of the same cases give one, and ωB97M-V is off by a mean of 10 kJ/mol (6.3%), and most on Si2H6, whose saddle lies under its products. Its changes between like molecules are 83% off, and too few are clear for a verdict."], "members": [{"member": "ZnH(OiPr) (Z = H)", "ωB97M-V": 254.1, "PBE0-D3(BJ)": 248.0, "r²SCAN-D4": 235.8, "ωB97M(2)": 254.7, "CCSD(T)": 258.1}, {"member": "ZnMe(OiPr) (Z = Me)", "ωB97M-V": 254.0, "PBE0-D3(BJ)": 248.0, "r²SCAN-D4": 237.5, "ωB97M(2)": 255.3, "CCSD(T)": 257.6}, {"member": "ZnCl(OiPr) (Z = Cl)", "ωB97M-V": 249.4, "PBE0-D3(BJ)": 242.6, "r²SCAN-D4": 227.3, "ωB97M(2)": 248.5, "CCSD(T)": 252.9}, {"member": "Zn(OiPr)2 (Z = OiPr, isopropoxo)", "ωB97M-V": 252.3, "PBE0-D3(BJ)": 245.7, "r²SCAN-D4": 232.2, "ωB97M(2)": 252.5, "CCSD(T)": 256.4}], "agreement": {"margin": 4.0, "all methods": {"on_each_member's_sign": {"agree": 4, "disagree": 0}, "on_each_pair's_order": {"agree": 2, "disagree": 0, "too_close_to_tell": 4}}, "PBE0-D3(BJ) against ωB97M-V": {"on_each_member's_sign": {"agree": 4, "disagree": 0}, "on_each_pair's_order": {"agree": 2, "disagree": 0, "too_close_to_tell": 4}, "mean_difference": -6.38, "mean_absolute_difference_as_percent_of_the_mean_size": 2.5, "mean_absolute_difference_in_changes_between_members_as_percent_of_their_mean_size": null}, "r²SCAN-D4 against ωB97M-V": {"on_each_member's_sign": {"agree": 4, "disagree": 0}, "on_each_pair's_order": {"agree": 2, "disagree": 0, "too_close_to_tell": 4}, "mean_difference": -19.2, "mean_absolute_difference_as_percent_of_the_mean_size": 7.6, "mean_absolute_difference_in_changes_between_members_as_percent_of_their_mean_size": null}, "ωB97M(2) against ωB97M-V": {"on_each_member's_sign": {"agree": 4, "disagree": 0}, "on_each_pair's_order": {"agree": 2, "disagree": 0, "too_close_to_tell": 4}, "mean_difference": 0.3, "mean_absolute_difference_as_percent_of_the_mean_size": 0.3, "mean_absolute_difference_in_changes_between_members_as_percent_of_their_mean_size": null}, "CCSD(T) against ωB97M-V": {"on_each_member's_sign": {"agree": 4, "disagree": 0}, "on_each_pair's_order": {"agree": 2, "disagree": 0, "too_close_to_tell": 4}, "mean_difference": 3.8, "mean_absolute_difference_as_percent_of_the_mean_size": 1.5, "mean_absolute_difference_in_changes_between_members_as_percent_of_their_mean_size": null}}}]}